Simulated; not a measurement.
{"formula": "CuSbSe3", "space_group": "Cmc2_1", "property": "relaxed structure and formation energy", "method": {"name": "r²SCAN+rVV10", "program": "dft", "known_error": "On layered crystals in our tests, it missed measured formation enthalpies by 0.08 eV per atom and volumes by 1.9% on average. Its competing phases and elements may have used any of our builds. Put on one zero, their energies agreed within 0.13 meV per atom in nine of ten, but about one magnetic run in fifty ended in another state."}, "notes": ["A learned potential took the relaxation's first steps, and DFT finished it. No distortion of lower symmetry was looked for, except any that an order of spins or orbitals brings, so the crystal may be unstable against one.", "The values with spin–orbit coupling rest on a further run, with no atom moved. All the others leave it out.", "The hull is built from a list of measured and predicted phases of these elements, in the same method. Most of those were relaxed by a learned potential and then loosely by DFT, which in a few left the potential's cell as it was.", "In our tests the cohesive energies of 22 transition metals missed by 0.4 eV per atom on average, and a compound carries its elements' errors in proportion.", "The states at the Fermi level are averaged over about 0.1 eV.", "A label such as Se1 counts that element's sites, in the structure's order.", "The formation energy is relative to fcc Cu, rhombohedral Sb and trigonal Se.", "Our list of phases has no other structure of this formula, so none was compared."], "caution": "Some of these results are doubtful; see the notes after them.", "values": {"formation_energy_eV_per_atom": -0.119, "energy_above_hull_meV_per_atom": 107, "cohesive_energy_eV_per_atom": 3.13, "band_gap_eV": 0.0, "states_at_fermi_level_per_eV_per_atom": 0.71, "unenhanced_sommerfeld_coefficient_mJ_per_K2_per_mol_of_atoms": 1.67, "density_g_per_cm3": 5.84, "volume_Å3_per_atom": 24.01, "magnetic_order": "none", "formation_energy_with_spin_orbit_eV_per_atom": -0.117, "band_gap_with_spin_orbit_eV": 0.0, "states_at_fermi_level_with_spin_orbit_per_eV_per_atom": 0.68, "dimensions_of_bonding": 2, "is_polar": true, "nearest_neighbours_Å": {"Cu–Se": 2.33, "Sb–Se": 2.62}, "neighbours": {"Cu": "4 Se (1 at 2.33, 1 at 2.37 and 2 at 2.41 Å) [CuSe₄, with angles of 98, 103, 110 and 143°]", "Sb": "6 Se at 2.62 to 2.86 Å [SbSe₆ octahedron, angles 82 to 99°]", "Se1": "1 Cu at 2.33 Å and 2 Sb at 2.71 Å", "Se2": "1 Cu at 2.37 Å and 3 Sb (1 at 2.83 and 2 at 2.86 Å)", "Se3": "2 Cu at 2.41 Å and 1 Sb at 2.62 Å"}, "shortest_distances_of_other_pairs_Å": {"Cu–Sb": 3.6, "Cu–Cu": 3.94, "Sb–Sb": 3.94}, "lowest_mixture_of_other_formulas": [{"formula": "Sb2Se3", "space_group": "Pnma", "share_of_atoms": 0.5, "formation_energy_eV_per_atom": -0.289, "structure_is_from": "the Materials Project"}, {"formula": "CuSe2", "space_group": "Pnnm", "share_of_atoms": 0.3, "formation_energy_eV_per_atom": -0.147, "structure_is_from": "the Materials Project"}, {"formula": "CuSe", "space_group": "P-3m1", "share_of_atoms": 0.2, "formation_energy_eV_per_atom": -0.189, "structure_is_from": "our own calculations"}], "energy_above_that_mixture_meV_per_atom": 107}, "structure": {"cell": {"a": 3.944, "b": 19.008, "c": 6.406}, "sites": [["Cu", "4a", 0, 0.1211, 0], ["Sb", "4a", 0, 0.3461, 0.0398], ["Se", "4a", 0, 0.0818, 0.3448], ["Se", "4a", 0, 0.2237, 0.7892], ["Se", "4a", 0, 0.4332, 0.3574]], "relaxed_in": "r²SCAN+rVV10", "before_relaxation": {"source": "a calculated one from the Alexandria database", "space_group": "Cmc2_1", "cell": {"a": 3.955, "b": 19.616, "c": 6.552}, "sites": [["Cu", "4a", 0, 0.1198, 0], ["Sb", "4a", 0, 0.3445, 0.0381], ["Se", "4a", 0, 0.0832, 0.344], ["Se", "4a", 0, 0.221, 0.796], ["Se", "4a", 0, 0.4317, 0.3524]]}}, "notes_on_the_results": {"notes": ["In a separate calculation of its elastic constants at 0 K, a strain lowered the structure's energy, so it came out mechanically unstable. These values are for it undistorted.", "Through its 4 Se, Cu shares edges with 2 Sb, and corners with 2 Cu (Cu–Se–Cu 110°) and 3 Sb. Through its 6 Se, Sb shares edges with 2 Cu and 2 Sb, and corners with 3 Cu and 4 Sb (Sb–Se–Sb 134°).", "The strongest bonds, judged by their lengths, form layers, and the shortest contact between those is Se–Se at 3.44 Å.", "No lower state came from starting with parallel or opposed spins. The first, coarse run had moments, which died in the relaxation."]}, "run_times": {"relaxation_and_ground_state": ["The learned potential PET-MAD, first guess at the structure, which DFT may not use (10 atoms): 16 s on 4 vCPUs (AMD EPYC).", "r²SCAN+rVV10 single point, 4 runs (10 atoms): from 18 s (162 k-points, light settings) to 22 s (36 k-points, spin-polarised) on 4 vCPUs (AMD EPYC), summing to 79 s.", "r²SCAN+rVV10 single point, 8 runs (spin-polarised, light settings): from 15 s (10 atoms, 162 k-points) to 27 s (20 atoms, 80 k-points) on 16 vCPUs (AMD EPYC), summing to 2.8 min.", "r²SCAN+rVV10 relaxation, 3 runs (10 atoms): from 21 s (360 k-points, 4 steps) to 1.8 min (162 k-points, spin-polarised, 13 steps) on 16 vCPUs (AMD EPYC), summing to 3.3 min.", "r²SCAN+rVV10 single point with band energies (10 atoms, 240 k-points, bands at 186 k-points): 17 s on 16 vCPUs (AMD EPYC).", "r²SCAN+rVV10 single point with density of states (10 atoms, 135 k-points, 1,080-point k-mesh for the density of states): 19 s on 16 vCPUs (AMD EPYC).", "r²SCAN+rVV10+SOC single point with density of states (10 atoms, 135 k-points, 1,080-point k-mesh for the density of states): 68 s on 16 vCPUs (AMD EPYC).", "Together these used 2.2 vCPU-hours."]}}